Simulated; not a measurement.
{"formula": "K3Th2NpN6", "space_group": "C2/m", "property": "relaxed structure and formation energy", "method": {"name": "r²SCAN", "program": "dft", "known_error": "On compounds of Pa to Cm in our tests, with or without rVV10, it missed over 50 measured formation enthalpies by 0.07 to 0.08 eV per atom and 147 volumes by 2.2% on average. Its competing phases and elements may have used any of our builds."}, "notes": ["A learned potential took the relaxation's first steps, and DFT finished it. No distortion of lower symmetry was looked for, except any that an order of spins or orbitals brings, so the crystal may be unstable against one.", "The values with spin–orbit coupling rest on a further run, with no atom moved. All the others leave it out. With Pa to Cm we haven't tested the coupling's effect on the formation energy against measurement, and it can differ much between functionals and between programs.", "In our tests the cohesive energies of Th to Cm missed by up to 1 eV per atom.", "A label such as K1 counts that element's sites, in the structure's order.", "The formation energy is relative to bcc K, fcc Th, α-Np and N₂ molecules.", "Our list of phases has no other structure of this formula, so none was compared.", "Thorium and neptunium have no stable isotopes, so this crystal is radioactive.", "With spin–orbit coupling a gap in r²SCAN is usually too narrow, so it needn't be nearer the real one than the gap without."], "structure": {"cell": {"a": 6.278, "b": 10.882, "c": 6.748, "beta": 107.99}, "sites": [["K", "2a", 0, 0, 0], ["K", "4g", 0, 0.3393, 0], ["Th", "4h", 0, 0.1668, 0.5], ["Np", "2d", 0, 0.5, 0.5], ["N", "4i", 0.255, 0, 0.6641], ["N", "8j", 0.2041, 0.3505, 0.6652]], "relaxed_in": "r²SCAN", "before_relaxation": {"source": "a calculated one from the Alexandria database", "space_group": "C2/m", "cell": {"a": 6.305, "b": 10.927, "c": 6.796, "beta": 107.94}, "sites": [["K", "2a", 0, 0, 0], ["K", "4g", 0, 0.339, 0], ["Th", "4h", 0, 0.1668, 0.5], ["Np", "2d", 0, 0.5, 0.5], ["N", "4i", 0.2537, 0, 0.6628], ["N", "8j", 0.2043, 0.35, 0.6637]]}}, "values": {"formation_energy_eV_per_atom": -1.097, "energy_above_hull_meV_per_atom": 38, "cohesive_energy_eV_per_atom": 5.06, "band_gap_eV": 0.82, "gap_is_direct": true, "least_direct_gap_eV": 0.82, "density_g_per_cm3": 6.84, "volume_Å3_per_atom": 18.27, "magnetic_order": "none", "formation_energy_with_spin_orbit_eV_per_atom": -1.126, "band_gap_with_spin_orbit_eV": 0.66, "least_direct_gap_with_spin_orbit_eV": 0.66, "dimensions_of_bonding": 3, "is_polar": false, "nearest_neighbours_Å": {"Np–N": 2.15, "Th–N": 2.45, "K–N": 2.9}, "neighbours": {"K1": "6 N (4 at 2.93 and 2 at 3.15 Å)", "K2": "6 N (2 at 2.90, 2 at 2.92 and 2 at 3.20 Å)", "Th": "6 N at 2.45 Å, 3 Th (2 at 3.62 and 1 at 3.63 Å) and 3 Np at 3.63 Å", "Np": "6 N (2 at 2.15 and 4 at 2.16 Å) and 6 Th at 3.63 Å [NpN₆ octahedron, angles 82 to 98°]", "N1": "1 Np at 2.15 Å, 2 Th at 2.45 Å and 3 K (2 at 2.90 and 1 at 3.15 Å)", "N2": "1 Np at 2.16 Å, 2 Th at 2.45 Å and 3 K (1 at 2.92, 1 at 2.93 and 1 at 3.20 Å)"}, "shortest_distances_of_other_pairs_Å": {"K–K": 3.5, "K–Np": 3.8, "K–Th": 3.83}, "lowest_mixture_of_other_formulas": [{"formula": "Th3NpN6", "space_group": "R-3", "share_of_atoms": 0.556, "formation_energy_eV_per_atom": -1.753, "structure_is_from": "Alexandria"}, {"formula": "KN2", "space_group": "C2/m", "share_of_atoms": 0.167, "formation_energy_eV_per_atom": -0.21, "structure_is_from": "Alexandria"}, {"formula": "K", "share_of_atoms": 0.167}, {"formula": "KNpN2", "space_group": "C2/m", "share_of_atoms": 0.111, "formation_energy_eV_per_atom": -1.132, "structure_is_from": "Alexandria"}], "energy_above_that_mixture_meV_per_atom": 38}, "notes_on_the_results": {"notes": ["The hull is built from a list of measured and predicted phases of these elements, in the same method. Most of those were relaxed by a learned potential and then loosely by DFT, which in a few left the potential's cell as it was. Where a further search of such a phase's structure and magnetic order ended lower and lowers the hull, that result counts.", "Through its 6 N, Th shares edges with 3 Th and 3 Np. Through its 6 N, Np shares edges with 6 Th. That count leaves out K.", "No moments survive from a start with parallel spins.", "The band gap is direct, at the zone-boundary point k = (0, 0, 0.5). The conduction bands are as low at the zone-boundary point k = (0, 1, 0.5), to within 0.01 eV. Here k is in the reciprocal axes of the conventional cell.", "Spin–orbit coupling changes the gap by at most a third, and on average narrows the direct gaps by under a third of the least one, so the bands are taken not to be inverted by it.", "At its size, the gap in r²SCAN is typically 20 to 40% too narrow, by our tests, and can be under half the real one."]}, "run_times": {"relaxation_and_ground_state": ["The learned potential PET-OMat, first guess at the structure, which DFT may not use (12 atoms): 8 s on 4 vCPUs (Intel Xeon).", "r²SCAN single point, 4 runs (12 atoms): from 21 s (4×4×4 k-mesh) to 48 s (180 k-points) on 4 vCPUs (Intel Xeon), summing to 2.3 min.", "r²SCAN single point (12 atoms, 45 k-points, spin-polarised): 30 s on 16 vCPUs (Intel Xeon).", "r²SCAN relaxation (12 atoms, 100 k-points, 7 steps): 46 s on 16 vCPUs (Intel Xeon).", "r²SCAN single point with band energies (12 atoms, 108 k-points, bands at 198 k-points): 24 s on 16 vCPUs (Intel Xeon).", "r²SCAN single point with band energies (12 atoms, 108 k-points, bands at 44 k-points): 35 s on 4 vCPUs (Intel Xeon).", "r²SCAN+SOC single point with band energies, 2 runs (12 atoms, 4×4×4 k-mesh): 36 s (bands at 10 k-points) and 3.4 min (with a search for the band edges over many further k-points) on 16 vCPUs (Intel Xeon).", "Together these used 1.7 vCPU-hours."]}}